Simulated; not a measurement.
{"material": "amorphous Ta₃₉Al₃₇Zr₂₄ oxide", "family": "amorphous high-κ oxides", "design": {"base": "Zr", "second": "Al", "second_percent": 37, "third": "Ta", "third_percent": 39, "fourth": null, "fourth_percent": 0, "nitrogen": 0}, "nominal_atomic_percent": {"Al": 12.29, "O": 66.78, "Ta": 12.96, "Zr": 7.97}, "method": "One cell of this glass, which learned potentials quenched from the melt and DFT then relaxed. One cell's values scatter about the glass's. Springs kept the hot anions from pairing. So fast a quench leaves more disorder than a real glass has, and the composition may really crystallise or unmix. VASP then calculated the cells in r²SCAN+rVV10 at one k-point, without spin. A cell counts as relaxed if no force is over 0.15 eV/Å. A learned potential proposes how the ions follow a strain or a field, and directions in which it slides are pinned. That can leave one cell's modulus a fifth too high. The moduli are Voigt's averages, an upper bound. Neighbours are counted within 1.32 times the cation's usual distance to its three nearest anions, and their means are over the cations. The mean bond length averages each kind of bond's median. The formation energy is from the elements' crystals and molecules, whose runs had their own cutoff and k-meshes, with no correction. The electrons' responses are plain r²SCAN's. The spectrum is of independent electrons on a finer mesh, with the empty bands raised by HSE06's shift. Tauc's line is fitted where α is 30,000 to 200,000 per cm, and no gap is given where it ends well below the cells' lowest transitions. The index is at 633 nm, from ε∞ in a finite field, with that spectrum's dispersion.", "check_against_measurements": {"summary": "Against measurements on dense films and bulk glasses of oxides and oxynitrides, this method's mean error, and its root-mean-square error in a change, were: density 1% low and 5% (45 cases); Young's modulus 18% low and 21% (29 cases); index 1% high and 3% (34 cases); dielectric constant κ 3% low and 37% (76 cases); Tauc gap 13% low and 23% (31 cases, and 1 with no value). Over amorphous materials of all sorts, they were 1% high and 2% for 50 bond lengths, and 1% high and 13% for 53 coordination numbers. No formation energy or thermal conductivity was compared.", "properties": {"density": {"bar": "met", "least_change_taken_as_resolved": "12%"}, "Young's modulus": {"bar": "missed, with an error in a change of 21% (23% among films), against a bar of 11% and 64% for predicting no change", "least_change_taken_as_resolved": "26%"}, "refractive index": {"bar": "missed, with an error in a change of 4.1% among films, against a bar of 3.5% and 19% for predicting no change", "least_change_taken_as_resolved": "7%"}, "dielectric constant κ": {"bar": "missed, with an error in a change of 37% (45% among films), against a bar of 15% and 90% for predicting no change", "least_change_taken_as_resolved": "57%"}, "Tauc gap": {"bar": "missed, with an error in a change of 23%, against a bar of 9% and 39% for predicting no change", "least_change_taken_as_resolved": "26%"}, "mean bond length": {"bar": "missed, with an error in a change of 2.7% among films, against a bar of 2% and 22% for predicting no change", "least_change_taken_as_resolved": "4%"}, "mean coordination number": {"bar": "missed, with an error in a change of 13% (15% among films), against a bar of 10% and 69% for predicting no change", "least_change_taken_as_resolved": "17%"}}}, "atoms_in_the_cell": {"Al": 12, "O": 64, "Ta": 12, "Zr": 8}, "density_g_per_cm3": 5.617, "youngs_modulus_gpa": 102.82, "mean_coordination": 5.344, "mean_bond_length_angstrom": 1.969, "formation_energy_ev_per_atom": -3.212, "static_dielectric_constant": 13.191, "refractive_index": 1.948, "tauc_gap_ev": 5.043, "bulk_modulus_gpa": 74.003, "shear_modulus_gpa": 40.53, "electronic_dielectric_constant": 3.673, "hse06_gap_between_levels_at_gamma_ev": 4.518, "failures": [], "structure_from_the_learned_potential": {"cubic_cell_side_angstrom": 10.876, "positions_angstrom": {"Al": [[6.912, 0.5, 9.441], [4.095, 5.431, 2.236], [5.015, 1.21, 3.787], [2.249, 8.953, 8.638], [10.85, 7.314, 2.601], [0.772, 9.994, 4.298], [3.172, 8.98, 6.164], [0.496, 8.115, 10.36], [6.781, 6.426, 6.919], [9.152, 4.874, 5.805], [3.846, 7.681, 10.848], [8.215, 2.169, 4.499]], "O": [[7.546, 10.246, 8.139], [8.679, 1.452, 6.013], [9.99, 0.463, 7.798], [0.909, 9.711, 9.462], [10.609, 6.203, 6.279], [1.181, 1.731, 6.251], [0.087, 5.686, 3.3], [5.156, 4.555, 5.411], [9.189, 1.56, 3.207], [5.41, 7.072, 6.088], [1.225, 0.181, 2.958], [7.594, 10.698, 1.762], [3.923, 1.656, 5.032], [0.499, 8.227, 4.096], [8.894, 4.066, 9.944], [4.865, 7.102, 9.462], [6.162, 4.196, 10.332], [8.624, 4.102, 7.347], [2.973, 2.154, 8.275], [4.955, 3.892, 2.223], [0.371, 2.073, 9.241], [3.545, 7.898, 4.767], [6.487, 2.171, 4.013], [2.029, 10.158, 5.501], [1.919, 1.921, 0.389], [7.614, 9.186, 5.388], [7.468, 7.309, 0.025], [10.006, 10.134, 5.005], [10.382, 0.551, 0.953], [0.602, 7.998, 1.183], [7.534, 7.34, 8.17], [7.328, 5.422, 2.392], [6.889, 2.098, 8.503], [2.867, 5.366, 3.468], [5.149, 6.194, 3.457], [3.836, 3.505, 10.528], [2.376, 7.9, 10.017], [2.344, 5.381, 5.947], [8.47, 0.91, 10.258], [8.09, 6.322, 5.688], [7.187, 2.609, 1.224], [4.744, 9.865, 5.904], [8.162, 3.933, 4.626], [9.626, 8.786, 7.065], [4.016, 6.011, 0.604], [10.18, 3.024, 1.399], [2.976, 5.049, 8.725], [9.124, 7.723, 3.119], [6.071, 5.084, 8.023], [2.19, 7.754, 7.265], [4.68, 1.342, 1.992], [3.193, 10.073, 7.774], [4.213, 8.99, 0.976], [10.512, 3.734, 5.525], [1.458, 2.974, 3.117], [9.607, 6.154, 1.085], [0.286, 6.802, 9.057], [5.371, 10.396, 3.451], [1.04, 4.561, 10.698], [9.556, 8.972, 10.074], [6.544, 9.733, 10.309], [0.808, 4.141, 8.009], [6.497, 8.301, 2.486], [5.566, 1.057, 10.554]], "Ta": [[2.047, 3.155, 9.511], [8.744, 10.403, 6.548], [3.965, 6.038, 5.072], [7.819, 8.552, 9.514], [8.581, 1.289, 1.437], [0.888, 1.675, 1.909], [7.41, 3.808, 8.772], [1.122, 6.026, 7.595], [5.315, 2.651, 0.702], [7.794, 7.096, 1.89], [4.638, 5.279, 9.572], [10.165, 4.564, 0.353]], "Zr": [[1.141, 4.504, 4.332], [6.332, 4.315, 3.82], [5.591, 10.256, 1.368], [2.967, 0.898, 6.529], [10.542, 2.413, 7.152], [9.605, 7.942, 5.248], [10.4, 0.234, 9.764], [5.712, 8.779, 4.646]]}}, "structure_relaxed_by_dft": {"cubic_cell_side_angstrom": 10.79, "positions_angstrom": {"Al": [[6.871, 0.533, 9.38], [4.081, 5.431, 2.22], [4.936, 1.242, 3.746], [2.238, 8.83, 8.557], [10.693, 7.232, 2.47], [0.804, 9.783, 4.247], [3.212, 8.896, 6.136], [0.431, 8.039, 10.263], [6.64, 6.331, 6.861], [9.08, 4.84, 5.803], [3.795, 7.653, 10.754], [8.129, 2.141, 4.469]], "O": [[7.429, 10.188, 8.045], [8.593, 1.455, 5.987], [9.894, 0.445, 7.751], [0.871, 9.597, 9.307], [10.474, 6.154, 6.153], [1.158, 1.681, 6.216], [0.078, 5.395, 2.703], [5.154, 4.599, 5.438], [9.127, 1.456, 3.251], [5.261, 7.085, 6.133], [1.297, 0.065, 2.933], [7.541, 10.557, 1.767], [3.834, 1.71, 4.967], [0.479, 8.004, 4.037], [8.92, 4.122, 10.155], [4.791, 7.103, 9.343], [6.13, 4.231, 10.341], [8.67, 4.118, 7.388], [2.959, 2.141, 8.216], [4.906, 3.879, 2.26], [0.358, 2.063, 9.169], [3.526, 7.877, 4.668], [6.411, 2.189, 4.003], [2.0, 10.016, 5.49], [1.945, 1.869, 0.352], [7.544, 9.104, 5.33], [7.234, 7.254, 10.742], [9.956, 9.983, 4.962], [10.351, 0.456, 0.99], [0.647, 8.038, 1.178], [7.469, 7.235, 8.066], [7.297, 5.336, 2.297], [7.003, 2.175, 8.56], [2.807, 5.404, 3.402], [5.132, 6.169, 3.468], [3.802, 3.534, 10.443], [2.312, 7.786, 9.935], [2.259, 5.284, 5.83], [8.434, 0.856, 10.22], [7.925, 6.227, 5.609], [7.149, 2.557, 1.252], [4.711, 9.869, 5.81], [8.142, 3.897, 4.583], [9.508, 8.692, 7.056], [4.029, 6.005, 0.6], [10.179, 2.892, 1.477], [2.928, 5.036, 8.631], [9.006, 7.572, 3.118], [6.063, 5.022, 8.021], [2.222, 7.634, 7.176], [4.594, 1.358, 1.963], [3.218, 9.949, 7.736], [4.112, 8.974, 0.97], [10.465, 3.731, 5.431], [1.553, 2.858, 3.155], [9.467, 6.4, 0.906], [0.255, 6.753, 8.928], [5.347, 10.362, 3.408], [1.022, 4.564, 10.684], [9.449, 8.858, 10.025], [6.479, 9.687, 10.219], [0.801, 4.091, 7.951], [6.392, 8.243, 2.442], [5.494, 1.094, 10.439]], "Ta": [[2.025, 3.152, 9.429], [8.674, 10.32, 6.492], [3.901, 6.021, 5.056], [7.729, 8.493, 9.375], [8.546, 1.232, 1.461], [0.955, 1.571, 1.898], [7.513, 3.879, 8.894], [1.106, 5.957, 7.504], [5.282, 2.673, 0.706], [7.686, 7.042, 1.791], [4.618, 5.271, 9.475], [10.202, 4.646, 0.734]], "Zr": [[1.11, 4.442, 4.165], [6.313, 4.33, 3.82], [5.521, 10.212, 1.322], [2.958, 0.87, 6.473], [10.439, 2.39, 7.098], [9.466, 7.857, 5.21], [10.357, 0.236, 9.71], [5.652, 8.729, 4.549]]}}, "run_times": ["melt and quench on the learned potential PET-MAD-S 1.6 (with VASP's single points, to correct its pressure), 6 runs (96 to 103 atoms): 7,172 to 8,355 s each on 4 vCPUs (AMD EPYC).", "r²SCAN+rVV10 relaxation in VASP, 6 runs (96 to 103 atoms): 369 to 937 s each on 16 vCPUs (AMD EPYC).", "r²SCAN response to a field in VASP, 4 runs (96 to 103 atoms): 1,118 to 2,186 s each on 16 vCPUs (AMD EPYC, Intel Xeon).", "r²SCAN+rVV10 force constants in VASP, 4 runs (96 to 103 atoms): 511 to 728 s each on 16 vCPUs (AMD EPYC, Intel Xeon).", "r²SCAN+rVV10 elastic constants in VASP, 6 runs (96 to 103 atoms): 882 to 1,330 s each on 16 vCPUs (AMD EPYC).", "HSE06 levels in VASP, 4 runs (96 to 103 atoms): 130 to 225 s each on 16 vCPUs (AMD EPYC, Intel Xeon).", "r²SCAN optical spectrum in VASP, 4 runs (96 to 103 atoms): 420 to 864 s each on 16 vCPUs (AMD EPYC, Intel Xeon)."]}